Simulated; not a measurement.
{"material": "amorphous B₂O₃ on monolayer WS₂", "family": "amorphous insulators on monolayer channels", "design": {"channel": "WS2", "host": "B", "guest": null, "share": 0.4, "nitrogen": 0}, "what": "band alignment of amorphous B₂O₃ and monolayer WS₂, as the mean of 9 stacks", "method": "A stack is periodic, with one perfect trigonal prismatic sheet of 12 formula units between the two faces of a film of the insulator. The film was melted and quenched alone by the learned potential PET-MAD, with every mass set to 25 u, and four hydrogens on each face, which extra anions balance (two H₂O in an oxide). Restraints kept it within 21 Å, the anions apart, and each hydrogen on an anion near its face. That potential, with D3's dispersion, laid the sheet on the film and set the stack's height. Then r²SCAN+rVV10 relaxed its atoms for up to about eight steps at Γ, and r²SCAN at one other k-point lined up the sheet and the film's middle by the potentials at their atoms. The insulator's edges are medians over 6 cells of the glass alone, which PET-MAD quenched and r²SCAN relaxed. They are from PBE0 with 1/ε∞ of exact exchange, in one snapshot of PET-MAD's zero-point and 300 K vibrations. The sheet is cut from the 2H crystal, as r²SCAN+rVV10 relaxes that. Its edges are the free sheet's in HSE06, each moved as spin–orbit coupling moves r²SCAN's. The code is our DFT code, but for the crystal, the spin–orbit shifts and the glass's ε∞, which are VASP's. VASP is version 6.6.1, in our patched build r9 for the channel, and its unpatched build for the permittivity. Stacks and cells of the glass are tested by their structures, with limits of our own, and those that fail are left out of the means. A stack fails if its film flew apart in the melt, if its film is polarised, if it holds a molecule of N₂, or if it partly crystallised. A cell of the glass fails for either of the last two reasons, and also counts as partly crystallised if neighbouring cations' bond-order vectors q₆ overlap by over 0.5 on average. One with a bond between two anions is also run in r²SCAN on 2×2×2 k-points, and fails unless it has a gap of at least 0.5 eV there. Any that fail several tests are counted under only one. The method's own check against measurements was made without these tests. A film counts as polarised if its ions' formal charges, such as −2 for O, add up to a dipole of over 15 e Å, or if its potential varies by over 1 eV with depth. That potential is r²SCAN's at the atoms, less the bulk glass's, averaged over each of six layers 3 Å deep, and without the part that the two surfaces share in the median of this design's films. In 2 of the 6 cells of the glass that count, the relaxation stopped with a force of over 0.1 eV/Å left. The largest is 0.24 eV/Å. In 1 of the 6 cells of the glass that count, the conduction edge passes over a different number of empty levels in the snapshot than at rest, so its shift with the vibrations is partly a change of level. The optical permittivity is from r²SCAN in VASP.", "check_against_measurements": {"summary": "This method failed its check, against 20 barriers for holes by photoemission on MoS₂ and WS₂ of one or more layers. A change of insulator was 1.31 eV off (root mean square), where 0.5 was allowed and predicting no change gives 1.28. The values were 1.0 eV off, and the worst, one each of TiO₂ and ZnO, 2.5 eV. Three changes of channel on silica were 0.95 eV off, against 0.57. Six conduction edges by internal photoemission were from 0.4 eV too low to 1.4 eV too high. These figures are from before hydrogen was tethered to the anions in the melt. The channel's gap, which the barrier for electrons subtracts, is unchecked, as are the density, the permittivity and the bonds.", "properties": {}}, "caveats": ["A stack has a gap if r²SCAN gives it over 0.3 eV at its one k-point. The others are averaged in, and the mean is unsound if they are the majority.", "By our own rule, a cell is partly crystallised if its cations' strongest Bragg peak is over half a perfect crystal's. Glassy ones have 0.15 to 0.4 of it, and some lie between.", "The hybrid's gaps of these glasses can miss those of real films by about 2 eV either way. Silica's is 9.9 eV against a measured 8.9 (Afanas'ev and Stesmans, 2000).", "The quick quench leaves defects in some films, such as molecules of water, or silicon with under four anions."], "caution": "Some of these results are doubtful; see the notes after them.", "percent_of_stacks_with_a_gap": 100.0, "channel_gap_ev": 2.09, "values": {"electron_barrier_ev": 3.292, "hole_barrier_ev": 5.002, "insulator_gap_ev": 10.383, "density_g_cm3": 1.553, "optical_permittivity": 1.93}, "standard_errors_of_sampling": {"electron_barrier_ev": 0.115, "hole_barrier_ev": 0.17, "insulator_gap_ev": 0.211, "density_g_cm3": 0.052, "optical_permittivity": 0.038}, "standard_deviation_between_stacks_ev": 0.248, "with_the_glass_edges_from": {"r2scan": {"electron_barrier_ev": 2.197, "hole_barrier_ev": 2.313}, "hse06": {"electron_barrier_ev": 2.317, "hole_barrier_ev": 3.219}, "dielectric_dependent_pbe0_at_rest": {"electron_barrier_ev": 3.411, "hole_barrier_ev": 5.415}}, "tests_of_the_structures": {"stacks": {"calculated": 16, "passed": 9, "polarised": 7}, "cells_of_the_glass": {"calculated": 6, "passed": 6}}, "estimate_for_four_sheets": {"how": "No such stack was calculated. Four free sheets' edges are placed by the potentials at their outermost sheet's atoms, in the monolayer's line-up. They are from a 6×6 k-mesh, which can widen the gap by about 0.1 eV.", "electron_barrier_ev": 3.327, "hole_barrier_ev": 5.383, "channel_gap_ev": 1.674}, "definitions": "The barrier for holes is the channel's valence edge less the insulator's, and that for electrons is the insulator's conduction edge less the channel's. By our own rule, the glass's valence edge passes over one filled level for every 20 anions, which in oxides usually puts it 0.2 to 0.7 eV under the highest, and with nitrogen can put it further. Its conduction edge passes over up to as many empty levels that are spread over fewer than ten atoms.", "notes_on_the_results": {"caveats": ["The barriers rest on the dipoles of the film's faces, which the potential and the assumed amount of hydrogen set, and the standard errors leave that out. The potential feels no long-range field, and nothing keeps a film unpolarised. So a stack's barriers are for the film's middle, between faces whose own can differ by up to 1 eV in the stacks that count. An insulator that is grown on a sheet may meet it quite differently, and its screening of the sheet's gap isn't included."]}, "run_times": ["r²SCAN and HSE06 on the channel in our DFT code, 2 runs (3 to 12 atoms): 22 to 28 s each on 16 vCPUs (AMD EPYC, Intel Xeon).", "melt, quench and vibrations of the glass with PET-MAD, 6 runs (130 atoms): 1,594 to 1,760 s each on 4 vCPUs (Intel Xeon).", "r²SCAN relaxation of the glass in our DFT code, 6 runs (130 atoms): 505 to 1,236 s each on 16 vCPUs (AMD EPYC, Intel Xeon).", "levels of the glass in our DFT code, once with HSE06 and twice with dielectric-dependent PBE0, 6 runs (130 atoms): 222 to 370 s each on 16 vCPUs (AMD EPYC, Intel Xeon).", "melt and quench of the film with PET-MAD, 16 runs (157 atoms): 2,784 to 7,481 s each on 4 vCPUs (AMD EPYC).", "relaxation of the sheet on the film with PET-MAD and D3, 16 runs (193 atoms): 373 to 783 s each on 4 vCPUs (AMD EPYC, Intel Xeon).", "r²SCAN+rVV10 relaxation of the stack in our DFT code, 16 runs (193 atoms): 59 to 143 s each on 16 vCPUs (AMD EPYC, Intel Xeon)."]}